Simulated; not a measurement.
{"formula": "KH3PO3F", "space_group": "P2_1/c", "property": "lattice thermal conductivity", "of": {"temperature_K": 600}, "method": {"name": "the phonons' Boltzmann equation with three-phonon, four-phonon and isotope scattering, and wave-like tunnelling between branches, on forces from r²SCAN", "program": "The DFT code, phono3py 4.13 and FourPhonon 1.3, with our own scripts for the force constants", "known_error": "In our tests near 300 K, some in PBEsol, crystals that were too anharmonic for this method or had imaginary modes came out at 0.3 to 4 times the measured value."}, "notes": ["An element's sites are numbered in the order in which the structure lists them.", "Wavevectors q are in the reciprocal axes of the conventional cell.", "The remaining notes are on the crystal's structure and ground state.", "The gap in r²SCAN is typically 20 to 30% too narrow, by our tests."], "caution": "Some of these results are doubtful; see the notes after them.", "structure": {"cell": {"a": 6.489, "b": 10.817, "c": 7.768, "beta": 125.33}, "sites": [["K", "4e", 0.059, 0.1833, 0.4492], ["H", "4e", 0.2781, 0.0343, 0.8741], ["H", "4e", 0.2844, 0.5586, 0.7334], ["H", "4e", 0.418, 0.7197, 0.0548], ["P", "4e", 0.3968, 0.0425, 0.2062], ["O", "4e", 0.2241, 0.0713, 0.9623], ["O", "4e", 0.337, 0.5095, 0.2177], ["O", "4e", 0.3709, 0.1526, 0.3142], ["F", "4e", 0.255, 0.7303, 0.4569]], "relaxed_in": "r²SCAN", "starting_structure": "a measured one from the Crystallography Open Database"}, "values": {"conductivity_W_per_m_K": null}, "ground_state": {"method": "r²SCAN", "program": "dft", "energy_above_hull_meV_per_atom": 14, "magnetic_order": "none"}, "notes_on_the_results": {"notes": ["The conductivity isn't settled, since at 600 K the calculated widths of its phonons are on average 45.7% of their frequencies, counting none as over 100%, and we trust this perturbation theory only up to 8%. Without four-phonon scattering, whose calculated rates are unsure once they are so high, the mean width would be 9.8%. The fitted force constants give no imaginary phonon.", "The solution itself came to 1.77 W/(m K), as a mean over directions. That and the figures below may be far off, and count as no values. In our tests, crystals that were too anharmonic mostly came out at 0.4 to 0.9 times their measured conductivities, but CuI at 4 times. The force constants were fitted to the forces in 70 randomly displaced supercells, with Born charges found by perturbation theory with r²SCAN.", "By direction, the solution came to 2.01 W/(m K) along a, 1.57 along b and 1.87 along c, and its principal values are 1.57, 1.72 and 2.02. The lowest lies along b.", "The heat capacity is 2.50 MJ/(m³ K). In displacements as large as classical thermal motion's, the cubic forces are 25% of the harmonic ones. The strongest bonds set that figure, which says little of a loosely held atom. Over all the modes, most of which carry little heat, the phonons' widths are on average 45.7% of their frequencies, and would be 9.8% without four-phonon scattering. Four-phonon collisions make 54% of the scattering of those that carry the heat.", "Half of the heat is carried by phonons below 35 cm⁻¹, and nine tenths below 144, in a spectrum that reaches 2919 and whose widest gap runs from 1311 to 2115. Half is carried by free paths of over 1.8 nm, in modes that hold 0.41% of the heat capacity. Half is carried by phonons that are faster than 1.9 km/s, and half by those that live longer than 0.89 ps. These medians follow whichever modes still carry the heat, so more scattering can raise them.", "By frequency, in steps of 100 cm⁻¹ from zero, the shares of the heat are 88, 5, 0, 0, 1 and 3%, with 3% above 600. By branch, counted from the lowest at each wavevector, the first 6 carry 26, 23, 24, 4, 3 and 2%, and the other 102 together 19%.", "These are the 8 modes with the largest shares of the heat on this mesh of 175 wavevectors, each with its number of equivalent wavevectors, its frequency, speed and lifetime, and their joint share: branch 3 at q = (1/7, 0, 0), ×2, 36 cm⁻¹, 3.6 km/s, 1.6 ps, 6.1%; branch 3 at q = (1/7, 0, −1/5), ×2, 32 cm⁻¹, 3.5 km/s, 1.2 ps, 4.2%; branch 1 at q = (1/7, 1/5, 0), ×4, 21 cm⁻¹, 1.9 km/s, 2.1 ps, 3.3%; branch 3 at q = (1/7, 1/5, 0), ×4, 40 cm⁻¹, 2.6 km/s, 1.0 ps, 3.1%; branch 2 at q = (0, 1/5, 0), ×2, 14 cm⁻¹, 2.3 km/s, 3.1 ps, 2.9%; branch 1 at q = (0, 1/5, 0), ×2, 12 cm⁻¹, 1.9 km/s, 4.3 ps, 2.8%; branch 3 at q = (1/7, 1/5, −1/5), ×4, 37 cm⁻¹, 2.9 km/s, 0.75 ps, 2.8%; branch 2 at q = (1/7, 0, −1/5), ×2, 18 cm⁻¹, 1.8 km/s, 2.9 ps, 2.6%. The modes nearest Γ also stand for the longer waves that the mesh misses, so their shares, and those of the lowest frequencies, depend on the mesh. The four-phonon rates are sampled at random, so the lifetime and share of a mode that is scattered mostly that way can be far off.", "It would be 8% higher without four-phonon scattering, the same with one isotope of each element, and the same by relaxation times, which treat every collision as resisting the flow. Tunnelling between modes gives 96% of it, or 1.7 W/(m K), which is left out of the shares of the heat above. In grains of 100 nm, whose walls scatter every phonon, it is 1.77 W/(m K), or 100% as much. That includes 1.7 W/(m K) of tunnelling, which was calculated again with the walls' scattering added to the modes' widths. Of the heat in those grains, tunnelling aside, half is carried below 35 cm⁻¹ and nine tenths below 149, and the lowest three branches carry 72%. With tunnelling, the conductivity within such a grain is 2.01 W/(m K) along a, 1.57 along b and 1.87 along c. Tunnelling isn't calculated again for the mean values without four-phonon scattering and with one isotope of each element, but is held at 1.7 W/(m K).", "By the fitted force constants, the lowest optical mode at Γ is 44 cm⁻¹, with 44% of its kinetic energy on F, 23% on K, 20% on O (17% on O3) and 10% on P; and the lowest mode of the waves that double the cell, at q = (0, 1/2, 0), is 29 cm⁻¹, moving the atoms mostly along a, with 32% of its kinetic energy on O (12% on O3 and 11% on O1), 28% on K, 20% on P and 17% on F. Under 40 cm⁻¹ the fit can be off by tens of cm⁻¹, and can hide a weak instability. A mode can be low because its atoms are heavy, so these shares needn't show which atom is held most loosely.", "At 600 K its phonons are strongly damped. Heat then also shifts their frequencies, which is left out, and can change the value by a third or more. The widths and the four-phonon share may be too high, and the conductivity too low, since the crystal has stiff bonds, with phonons up to 2919 cm⁻¹, and where such bonds swing, as in a molecular ion, this method can overstate four-phonon scattering. Hydrogen's zero-point motion is large, and its effect on the force constants is left out. In our test, r²SCAN gave LiH 1.5 times its measured conductivity, and NaH 3 times a pressed pellet's.", "A separate calculation of its harmonic spectrum, by frozen waves, found no imaginary mode at its own wavevectors."]}, "run_times": {"this_property": ["Drawing of randomly displaced supercells: 5 s on 4 vCPUs (AMD EPYC).", "r²SCAN single point, 74 runs: from 6 s (108 atoms, 2 k-points) to 34 s (180 atoms, 6 k-points) on 16 vCPUs, summing to 16 min.", "r²SCAN DFPT permittivity and Born charges with their ground state (36 atoms, 24 k-points, further k-points of its own for the field's response): 21 s on 16 vCPUs (AMD EPYC).", "phono3py and FourPhonon, phonon Boltzmann transport with three-phonon scattering and randomly sampled four-phonon processes, after a fit of force constants to given forces (36 atoms, 175 three-phonon q-points): 24 min on 16 vCPUs (AMD EPYC).", "Together these used 11 vCPU-hours."]}}